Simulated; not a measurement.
{"formula": "BaCaZn", "space_group": "I4mm", "property": "optical response and colour of a metal", "method": {"name": "r²SCAN", "program": "dft", "known_error": "In our tests on 21 metals, its reflectance near 633 nm missed the measured one by 4 percentage points in the median, but by 19 to 28 in copper, TiN and AuAl₂, and in an earlier test by 38 in VN."}, "notes": ["The spectrum is that of independent particles, without local fields or spin–orbit coupling. The free electrons' damping isn't calculated, but taken as 0.1 eV. The transitions between bands are smeared by 0.1 eV, and their lifetimes, which would smooth peaks and dips, are left out.", "A reflectance is a flat surface's at normal incidence, and the colour is that of its mirror reflection in daylight. They and ε are means over polarisations. The film is free-standing and has that mean ε, and the sunlight is AM1.5G. The sphere is far smaller than the wavelength, and a value for a range is a mean over photon energy. The dip is the lowest clear local minimum from 390 to 750 nm, and its place is only rough.", "These are the figures of the magnetic order that is given, and can change much with that order. The plasma energy and colour can be far off if the moments are false.", "The lowest plasmon is taken as the first energy at which ε₁ rises through zero with an ε₂ under 2, or under 5 if that zero is sharp. The strongest peak of energy loss can lie far higher. Over 8 eV ε₁ often grazes zero, so the plasmon can be many eV wide, and another zero could have counted. Its energy hasn't been tested against measurement."], "caution": "The crystal's structure or ground state is in some doubt; see the notes after the results.", "values": {"unscreened_plasma_energy_of_free_electrons_eV": 3.26, "least_unscreened_plasma_energy_over_polarisations_eV": 2.88, "polarisation_of_plasmon_and_onset": "across c", "lowest_plasmon_eV": 8.23, "interband_onset_eV": null, "reflectance_percent": {"450 nm": 50, "550 nm": 67, "633 nm": 63, "650 nm": 61}, "permittivity_at_633_nm": {"ε1": -8.0, "ε2": 13}, "dip_in_reflectance": {"wavelength_nm": 670, "reflectance_percent": 61}, "interband_ε2": {"0.5 eV": 45, "0.75 eV": 45, "1 eV": 30, "1.25 eV": 22, "1.5 eV": 19, "2 eV": 12, "3 eV": 4.3, "5 eV": 3.4}, "plasmonic_quality_−ε1/ε2_at_633_nm": 0.62, "colour_CIELAB": {"L*": 84, "a*": -4, "b*": 12, "C*": 13}, "sunlight_absorbed_by_an_opaque_piece_percent": 38, "daylight_through_a_10_nm_film_percent": 44, "width_of_hyperbolic_range_eV": 0.0, "absorption_of_a_small_sphere_in_water_um2_per_um3": {"400 to 700 nm": 41, "700 to 1350 nm": 6.7}, "mean_interband_ε2_from_800_to_2500_nm": 31}, "structure": {"cell": {"a": 3.923, "c": 14.239}, "sites": [["Ba", "2a", 0, 0, 0], ["Ca", "2a", 0, 0, 0.2587], ["Zn", "2a", 0, 0, 0.6493]], "relaxed_in": "r²SCAN", "starting_structure": "a calculated one from the Open Quantum Materials Database"}, "ground_state": {"method": "r²SCAN", "program": "dft", "energy_above_hull_meV_per_atom": 31, "magnetic_order": "ferromagnetic", "kind_of_order_is_decided_in_this_method": false}, "notes_on_the_results": {"notes": ["The free electrons' plasma energy is 3.26 eV (3.4 across c and 2.9 along c). The plasmon is given for light polarised across c, where the crystal conducts best. With the transitions between bands, the lowest plasmon lies at 8.23 eV, where that polarisation's ε₁ rises through zero and ε₂, with the free electrons' part, is 0.72.", "Up to 8 eV, the mean ε₂ of the transitions between bands has a local peak of 44 at 0.6 eV. For light polarised across c, the ε₂ of the transitions between bands is already over 1 at 0.3 eV, the lowest energy that is looked at, so no onset is given. A clear window, in which it stays under 1 just above the plasmon, is looked for only where the plasmon lies under 5 eV.", "At 633 nm, by axis, ε is −9.7 + 12i across c and −4.4 + 15i along c. Depending on the polarisation, it reflects 66% across c and 56% along c, a contrast of 10 points.", "The absorption of a small sphere of it in water has no strong, clear peak between 0.5 and 5 eV, but rises to 121 μm² per μm³ by 5 eV. The sphere's plasmon needs ε₁ near −3.5 and a small ε₂.", "From 0.45 eV to 0.74 eV, ε₁ is negative for one polarisation and positive for another. But to count as hyperbolic it has to be larger in size than ε₂ in both, and no such range is 0.05 eV wide. Within that stretch it comes nearest at 0.60 eV, where ε is −6.6 + 51i across c and 5.5 + 42i along c.", "The remaining notes are on the crystal's structure and ground state.", "Another structure of this formula, one from Alexandria in space group Cmcm, lies 9 meV per atom below the crystal.", "The magnetic order is undecided, since no order with opposed spins was tried. DFT often gives a metal weak moments that the real one lacks, so this one's may not be real."]}, "run_times": {"this_property": ["r²SCAN single point with independent-particle optics (3 atoms, 1,944 k-points, 57 bands, k·p interpolation between the k-points, spin-polarised): 4.0 min on 4 vCPUs (Intel Xeon)."]}}